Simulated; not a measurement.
{"formula": "BaTe2F10", "space_group": "C2/c", "property": "spin–orbit splittings at the band edges", "method": {"name": "r²SCAN with spin–orbit coupling", "program": "dft", "known_error": "In our tests on 11 semiconductors with no atom heavier than tellurium, r²SCAN's split-off energies were typically 5% under the measured ones (in Carrier and Wei, arXiv:cond-mat/0403409), while its gaps are usually too narrow, and its spin splittings have had only one test against measurement (Sakano et al., arXiv:1205.3005)."}, "notes": ["The bands, and so the gap, were made self-consistent with spin–orbit coupling, with no atom moved.", "The crystal has an inversion, which with time reversal keeps every level twofold, so no band's spins are split.", "Coordinates of k are in the reciprocal axes of the conventional cell.", "The remaining notes are on the crystal's structure and ground state.", "The gap of a halide in r²SCAN+rVV10 is typically 25 to 35% too narrow, by our tests."], "values": {"r²SCAN_gap_without_the_coupling_eV": 5.64, "r²SCAN_gap_with_the_coupling_eV": 5.54, "valence_top_at": "near k = (0.06, 0.28, 0)", "conduction_bottom_at": "near k = (1, 0.36, −0.01)", "valence_spin_splitting_meV": 0, "valence_spin_splitting_coefficient_α_eV_Å": 0, "conduction_spin_splitting_meV": 0, "conduction_spin_splitting_coefficient_α_eV_Å": 0}, "structure": {"cell": {"a": 17.112, "b": 4.816, "c": 9.992, "beta": 111.54}, "sites": [["Ba", "4e", 0, 0.04, 0.25], ["Te", "8f", 0.1606, 0.452, 0.5642], ["F", "8f", 0.061, 0.2538, 0.555], ["F", "8f", 0.0737, 0.4389, 0.8695], ["F", "8f", 0.1094, 0.2747, 0.1522], ["F", "8f", 0.1676, 0.0968, 0.4625], ["F", "8f", 0.2024, 0.2612, 0.7485]], "relaxed_in": "r²SCAN+rVV10", "starting_structure": "a calculated one from the Materials Project"}, "ground_state": {"method": "r²SCAN+rVV10", "program": "dft", "energy_above_hull_meV_per_atom": 0, "magnetic_order": "none"}, "notes_on_the_results": {"notes": ["Without the coupling, neither edge is a threefold level that lies clear of the other bands, so no split-off energy is given."]}, "run_times": {"this_property": ["r²SCAN single point (26 atoms, 30 k-points): 13 s on 4 vCPUs (AMD EPYC).", "r²SCAN single point (26 atoms, 108 k-points): 18 s on 16 vCPUs (AMD EPYC).", "r²SCAN single point with band energies, 3 runs (26 atoms, 30 k-points): from 12 s (bands at 33 k-points) to 14 s (bands at 67 k-points) on 16 vCPUs (AMD EPYC), summing to 39 s.", "r²SCAN+SOC single point with band energies (26 atoms, 30 k-points, with a search for the band edges over many further k-points): 24 s on 16 vCPUs (AMD EPYC).", "Together these used 22 vCPU-minutes."]}}